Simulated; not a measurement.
{"formula": "Sr2SiO4", "space_group": "Pnma", "property": "quasiparticle band gap", "method": {"name": "G₀W₀ from r²SCAN, without phonons or spin–orbit coupling, but for the values that name the coupling", "program": "dft", "known_error": "In our tests on 11 crystals to which it gave over 7 eV, G₀W₀ from r²SCAN missed the measured band gap by 0.45 eV on average and by up to 0.9, and was too wide in all five oxides and too narrow in three of four fluorides."}, "notes": ["Those differ slightly, which adds to the error of any difference between the runs, and can by itself fail a check.", "For the gap with spin–orbit coupling, each band edge is moved as the coupling moves it in r²SCAN.", "Excitons absorb light below this gap: by some tens of meV in a covalent semiconductor, by up to several tenths of an eV in an oxide, and by 1 to 4 eV where molecular ions or separate groups, such as NO₂⁻ or VO₄³⁻, hold them.", "The DFT code gives the quasiparticle levels, and our own scripts extrapolate them in plane waves and k-points and interpolate them onto a denser mesh of k-points.", "The remaining notes are on the crystal's structure and ground state.", "A real form can lie above another if it is made at high pressure or temperature. DFT can also misrank two forms, as r²SCAN puts rutile above anatase, and hcp Co above bcc."], "caution": "The crystal's structure or ground state is in some doubt; see the notes after the results.", "values": {"band_gap_eV": 7.41, "gap_type": "direct", "valence_top_at": "Γ", "conduction_bottom_at": "Γ", "least_direct_gap_eV": 7.41, "numerical_error_eV": 0.09, "quasiparticle_weight_at_valence_top": 0.79, "quasiparticle_weight_at_conduction_bottom": 0.86, "gap_between_the_same_states_in_r²SCAN_eV": 5.33, "gap_between_the_same_states_with_bare_exchange_eV": 14.7, "band_gap_with_spin_orbit_eV": 7.41, "least_direct_gap_with_spin_orbit_eV": 7.41}, "structure": {"cell": {"a": 7.075, "b": 5.603, "c": 9.818}, "sites": [["Sr", "4c", 0.0036, 0.25, 0.1964], ["Sr", "4c", 0.3449, 0.25, 0.925], ["Si", "4c", 0.2788, 0.25, 0.5796], ["O", "4c", 0.0072, 0.25, 0.9262], ["O", "4c", 0.1838, 0.25, 0.4263], ["O", "8d", 0.1986, 0.0121, 0.6553]], "relaxed_in": "r²SCAN", "starting_structure": "a calculated one from the Materials Project"}, "ground_state": {"method": "r²SCAN", "program": "dft", "energy_above_hull_meV_per_atom": 6, "band_gap_eV": 5.33, "magnetic_order": "none"}, "notes_on_the_results": {"notes": ["On 16 k-points, with the screening and the empty bands cut off at 100 eV, G₀W₀'s gap is an unconverged 6.80 eV. Extrapolating the mesh, from 8 and 16 points, changes that by 0.00 eV. Extrapolating the basis, by runs with harder PAW files and cutoffs of up to 260 eV on a coarser mesh, and by a remainder that is fitted to higher cutoffs in small cells, changes it by +0.60 eV. The numerical error is about ±0.09 eV, mostly from the basis.", "Spin–orbit coupling changes r²SCAN's gap by under 0.02 eV.", "The remaining notes are on the crystal's structure and ground state.", "The crystal lies 6 meV per atom above another structure of this formula, one from the Materials Project in space group P2_1/c."]}, "run_times": {"this_property": ["G₀W₀@r²SCAN quasiparticle energies with their ground state, 2 runs (28 atoms, 980 bands, 100 eV screening cutoff): 21 s (2 k-points) and 51 s (8 k-points) on 4 vCPUs (AMD EPYC).", "G₀W₀@r²SCAN quasiparticle energies with their ground state (28 atoms, 16 k-points, 980 bands, 100 eV screening cutoff): 35 s on 16 vCPUs (AMD EPYC).", "G₀W₀@r²SCAN quasiparticle energies with their ground state (28 atoms, 2 k-points, 1,047 bands, 105 eV screening cutoff): 9.0 min on 4 vCPUs (AMD EPYC).", "G₀W₀@r²SCAN quasiparticle energies with their ground state (28 atoms, 2 k-points, 1,969 bands, 165 eV screening cutoff): 4.1 min on 16 vCPUs (AMD EPYC).", "G₀W₀@r²SCAN quasiparticle energies with their ground state (28 atoms, 2 k-points, 3,801 bands, 260 eV screening cutoff): 9.9 min on 60 vCPUs (Intel Xeon).", "r²SCAN single point with band energies (28 atoms, 24 k-points, bands at 2 k-points): 12 s on 4 vCPUs (AMD EPYC).", "r²SCAN+SOC single point with band energies (28 atoms, 24 k-points, with a search for the band edges over many further k-points): 32 s on 16 vCPUs (AMD EPYC).", "Together these used 12 vCPU-hours."]}}